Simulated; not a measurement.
{"formula": "CaNp4O12", "space_group": "C2/m", "property": "refractive index and optical absorption", "method": {"name": "r²SCAN by independent particles, moved to HSE06's gap, without excitons, local fields, phonons or spin–orbit coupling", "program": "dft", "known_error": "In our test on PbTe, whose gap spin–orbit coupling nearly closes, this method falsely made it a solar cell of 28% efficiency."}, "notes": ["Spin–orbit coupling, which is left out, splits a partly filled f shell, and may change the gap and this spectrum markedly.", "The onsets share the error of HSE06's gap. We have no test on such magnets, and in our tests on four magnetic dioxides of actinides HSE06 missed the measured gap by 0.3 eV on average.", "The remaining notes are on the crystal's structure and ground state.", "A partly filled 5f shell has several states in r²SCAN, and a calculation can end in one that is up to 0.1 eV per atom above the lowest, with another gap and another ranking of the magnetic orders. An order of the 5f electrons can distort a crystal far more here than it really does: in our tests it strained a cubic one by 3.5%.", "The ground state's moments on neptunium are the spins alone, without the orbital moments that spin–orbit coupling brings. The real moments on neptunium, and their order, may be quite different, or they may vanish.", "r²SCAN puts the filled 5f levels of neptunium too high and the empty ones too low, so the real gap may be much wider than r²SCAN's, as it was by 1.5 to 2 eV in our tests of three dioxides.", "The ground state's band edges weren't searched for again with spin–orbit coupling, so its gap with that may be too wide. The ground state's two gaps alone don't show whether spin–orbit coupling has inverted the bands.", "With spin–orbit coupling a gap in r²SCAN is usually too narrow, unless the bands are inverted, so it needn't be nearer the real one than the gap without.", "r²SCAN can choose the wrong magnetic order, or give one to a crystal that really has none."], "caution": "Some of these results are doubtful; see the notes after them.", "structure": {"cell": {"a": 11.314, "b": 8.241, "c": 8.075, "beta": 132.74}, "sites": [["Ca", "2a", 0, 0, 0], ["Np", "4e", 0.25, 0.25, 0], ["Np", "4f", 0.25, 0.25, 0.5], ["O", "4i", 0.2169, 0, 0.4074], ["O", "4i", 0.2383, 0, 0.0451], ["O", "8j", 0.0232, 0.2489, 0.834], ["O", "8j", 0.2078, 0.2115, 0.6989]], "relaxed_in": "r²SCAN", "starting_structure": "a calculated one from the Alexandria database"}, "values": {"refractive_index_at_long_wavelengths": 2.16, "electronic_permittivity": 4.65, "refractive_index_at_589_nm": 2.28, "refractive_index_at_589_nm_by_polarisation": {"at 56° from a": 2.18, "along b": 2.27, "at 13° from c": 2.37}, "birefringence_at_long_wavelengths": 0.156, "birefringence_at_589_nm": 0.192, "abbe_number": null, "onset_of_direct_absorption_at_1_per_μm_eV": 2.57, "onset_above_band_gap_eV": 0.05, "onset_of_direct_absorption_at_10_per_μm_eV": 3.11, "direct_absorption_at_589_nm_per_μm": 0, "efficiency_of_an_ideal_solar_cell_0.5_μm_thick_by_direct_absorption_percent": 11.1}, "ground_state": {"method": "r²SCAN", "program": "dft", "energy_above_hull_meV_per_atom": 66, "magnetic_order": "antiferromagnetic"}, "notes_on_the_results": {"notes": ["Spin–orbit coupling takes much of r²SCAN's gap, so this spectrum, which lacks it, may be far from the real one.", "Every transition is moved up by 1.74 eV, which makes the least direct gap 2.54 eV, as in HSE06. That is also its band gap, to within 0.02 eV.", "The transition across r²SCAN's least direct gap is forbidden or nearly so: its Kane energy 2|p|²/m is under 0.01 eV. No transition at that point up to 3.0 eV higher has a mean Kane energy of 1 eV.", "The polarisations' onsets lie close together: their spread, from where one reaches 1 per μm to where all do, is 0.05 eV.", "Up to 10 eV, the mean ε₂, smoothed by 0.1 eV, has peaks of 1.2 at 3.2 eV, 1.0 at 3.7 eV, 4.3 at 5.4 eV and 5.3 at 7.5 eV.", "The mean index rises by 0.2177 from 656 to 486 nm, for an Abbe number of 5.9, which doesn't count, since the crystal absorbs at or near those wavelengths.", "Sunlight (AM1.5G) offers 5.9 mA/cm² above the band gap of 2.52 eV, of which a film 500 nm thick on a mirror, with no reflection at its front, absorbs 5.4. With only the radiative loss of a perfect absorber with that gap, a film's efficiency would be 11.1%. That is as uncertain as the absorption near the edge.", "The shift exceeds the gap that it corrects, so the strength of the absorption near the edge is uncertain. Where that absorption is strong, the index is uncertain too, even at long wavelengths. In a magnet one shift for all transitions is crude, and those within an ion's own shell, which colour many such crystals, are missing. With Np, spin–orbit coupling could lower the edge by anything from almost nothing to about 1.2 eV, and no value from this spectrum is corrected for that. If p, d or f levels of Np form a band edge, spin–orbit coupling mixes them, which can brighten a weak or forbidden transition, though not one that parity forbids. r²SCAN misplaces the f levels of Np, so the transitions from or to them are unreliable.", "The remaining notes are on the crystal's structure and ground state.", "The crystal's relaxation began in space group I4/mmm with 17 atoms in the primitive cell, and didn't keep that symmetry."]}, "run_times": {"this_property": ["HSE06 single point with band energies, 2 runs (34 atoms, 18 k-points, bands at 6 k-points, spin-polarised): 17 to 25 min each on 32 vCPUs (Intel Xeon).", "PBEsol+U single point, with its SCF unconverged (34 atoms, 9 k-points, spin-polarised): 16 min on 4 vCPUs (Intel Xeon).", "PBEsol+U single point, 2 runs (34 atoms, 9 k-points, spin-polarised): 3.3 to 11 min each on 4 vCPUs (Intel Xeon).", "PBEsol+U search for the lowest filling of the orbitals (34 atoms, 9 k-points, spin-polarised, light settings): 19 min on 4 vCPUs (Intel Xeon).", "r²SCAN single point with independent-particle optics, 2 runs (34 atoms, 75 k-points, spin-polarised): 5.4 min (1 k-point for the optics, 151 empty bands) and 1.7 h (219 empty bands, k·p interpolation between the k-points) on 16 vCPUs (Intel Xeon).", "Together these used 54 vCPU-hours."]}}